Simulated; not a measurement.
{"step": "Mo(N(CH3)2)4* + H* → Mo(N(CH3)2)3* + HN(CH3)2*", "face": "Mo(110)", "about": "Part of a network of reactions for the thermal atomic layer deposition of Mo on itself. The slab was cut from the crystal at rev-vdW-DF2's lattice (a = 3.149 Å), and is 6.7 Å thick, with its lowest 50% of atoms held. In rev-vdW-DF2's tests of this slab with Cl, CO and an adatom, a finer k-mesh than the energies' moved an energy of adsorption by up to 0.03 eV (1.5%), a wider cell (where the site was the same) by 0.02 eV (0.8%), and more held layers by 0.02 eV (0.9%), where the percentages are of those energies' mean size. ", "method": "Plane-wave PAW DFT in our DFT code. rev-vdW-DF2 made the structures and vibrations, from starts that learned potentials proposed, and r²SCAN+rVV10, optB88-vdW and RPBE are single points on those structures. optB88-vdW is close kin to rev-vdW-DF2, so their agreement shows little, and RPBE has no dispersion, so it binds large fragments too weakly. A star marks what is adsorbed. Each fragment is alone in its cell on a clean face, where a film that grows is crowded and rough. Energies are electronic, with no zero-point energy unless they say so. The slab is Mo100, with its lowest 50 atoms held, in a cell of 1.75 nm² by 25 Å, with a dipole correction. Its k-mesh is 2×2 shifted for structures and 3×3 for energies, which are extrapolated from a Gaussian smearing of 0.2 eV. Each energy had a search for lower electronic states. rev-vdW-DF2's also tested for a magnet, and the other methods have spin only where it found one. Wavenumbers are with the slab held still, so by the reduced mass the stretch of a bond to one of its atoms is too low, by up to about half where that atom is much the lighter. Reactants and products are each at their lowest found, and apart, from runs that aren't among those timed here. For a metal complex that any cycle doses, a whole silane, H2, O2, O3 and N2O, that is only among the forms in which it lands from the gas. Atoms count as bonded within 1.22 times the sum of their covalent radii plus 0.1 Å, and hollows of different stacking aren't told apart.", "search": "The learned potential PET-MAD began 18 scans and 40 guesses with the bonds half made, and refined the lowest, which it also tried at 24 other places. Another learned potential climbed from 32 copies of the lowest tops. DFT tried 3 of the lowest paths, and a lower one may exist. Moves between sites and conformers are taken to be faster than the step. One calculator jumped between all these structures, which is the likely cause of any warning on its trajectory's energy.", "known_errors": ["Against 15 barriers of small molecules on Ru, Rh, Ir and NiAl, derived from measurements (three are those of functionals that match molecular beams, one of them RPBE), the mean absolute error was 0.41 eV (46% of the mean size) in rev-vdW-DF2, 0.50 (55%) in r²SCAN+rVV10, 0.35 (39%) in optB88-vdW and 0.16 (18%) in RPBE. On average rev-vdW-DF2 put the 7 from the gas 0.56 eV (77%) too low, the 5 splittings on the surface 0.29 eV (31%) too low and the 3 recombinations 0.28 eV (22%) too high. In rev-vdW-DF2, 29 differences between them of over 0.2 eV (0.87 on average) were 58% off, and 86% had the right sign. So rev-vdW-DF2 missed our pass mark (0.2 eV and 25%, with differences under 50% off and 85% right in sign). RPBE met it. Trends between faces are barely tested. No measured case had a halogen, a precursor or a large ligand, or was on Mo or a silicide.", "In all 26 whole reactions that were checked against tabulated enthalpies (of metal halides, carbonyls and RuO₄), all four methods put the way from the gaseous precursor to the film too far uphill, by a mean 1.6 to 1.9 eV a molecule (47% to 57% of the mean size). Their spread doesn't show this error, and how it's shared among the steps is unknown.", "A random 162 steps were searched again on PET-MAD alone, about three times as hard and from another seed. In rev-vdW-DF2 its top was over 0.1 eV lower (about 14% of a typical barrier) in 24, and that much higher in 11. Only 10 of the lower ones were converged saddles that lead to the products, and those were at most 0.5 eV lower.", "As a test of the program alone, VASP made r²SCAN+rVV10 single points on the same structures for 1099 steps of smaller fragments without spin. Its barriers differed from our DFT code's by a mean 0.004 eV (0.6% of their mean size), and by at most 0.03."], "outcome": "The top is a saddle that was converged on DFT's forces, with a negative curvature along its mode. DFT relaxations from its two sides gave the structures before and after it. Those could stop at 0.05 eV/Å, so either may be a shelf and no true minimum.", "top_above_the_reactants_eV": {"rev-vdW-DF2": 1.39, "r²SCAN+rVV10": 1.47, "optB88-vdW": 1.42, "RPBE": 1.33, "range": "0.14 eV, 10% of their mean size (0.08 eV without RPBE)"}, "reaction_energy_eV": {"rev-vdW-DF2": -0.8, "r²SCAN+rVV10": -0.75, "optB88-vdW": -0.86, "RPBE": -1.62, "range": "0.87 eV, 86% of their mean size (0.11 eV without RPBE)", "signs": "agree"}, "rates": {"about": "By transition-state theory, at kT/h over the highest in free energy of the top and the two sides, with no tunnelling, diffusion or count of equivalent paths. Where two fragments meet, a constant is per site, and is to be multiplied by both coverages. The adsorbate's atoms vibrate harmonically on a rigid slab, with imaginary modes and those under 50 cm⁻¹ raised to that, which understates the entropy of what is loosely bound.", "°C": [200, 300, 400], "forward": {"rev-vdW-DF2_zero_point_change_to_the_top_eV": -0.03, "rev-vdW-DF2_prefactor_over_the_top_at_300_°C_per_s": "7.3e+12", "log10_rate_constant_per_s": {"rev-vdW-DF2": [-1.6, 1.0, 2.8], "r²SCAN+rVV10": [-2.4, 0.3, 2.2], "optB88-vdW": [-2.0, 0.7, 2.5], "RPBE": [-1.0, 1.5, 3.2], "range": [1.4, 1.2, 1.0], "range_without_RPBE": [0.8, 0.7, 0.6]}}, "backward": {"rev-vdW-DF2_zero_point_change_to_the_top_eV": -0.22, "rev-vdW-DF2_prefactor_over_the_top_at_300_°C_per_s": "1.5e+11", "log10_rate_constant_per_s": {"rev-vdW-DF2": [-9.8, -6.2, -3.6], "r²SCAN+rVV10": [-10.1, -6.4, -3.8], "optB88-vdW": [-10.8, -7.0, -4.3], "RPBE": [-17.9, -12.9, -9.3], "range": [8.1, 6.7, 5.7], "range_without_RPBE": [1.0, 0.8, 0.7]}}}, "in_rev-vdW-DF2": {"apart": {"Mo(N(CH3)2)4*": "Mo to 4 Mo; N to 1 Mo (×3)", "H*": "H to 3 Mo", "Mo(N(CH3)2)3*": "Mo to 4 Mo; N to 1 Mo (×2)", "HN(CH3)2*": "N to 1 Mo"}, "along_the_path": {"before": {"eV_against_the_top_on_the_structures_mesh": -1.14, "parting_Mo1–N6_Å": 2.16, "forming_N6–H38_Å": 2.37, "bonded": "Mo to 4 Mo; C to 1 Mo; H to 1 Mo; N to 1 Mo (×3); H to 3 Mo"}, "top": {"eV_against_the_top_on_the_structures_mesh": 0.0, "parting_Mo1–N6_Å": 2.28, "forming_N6–H38_Å": 1.35, "bonded": "Mo to 4 Mo; H to 1 Mo (×2); N to 1 Mo (×3)"}, "after": {"eV_against_the_top_on_the_structures_mesh": -1.35, "parting_Mo1–N6_Å": 4.98, "forming_N6–H38_Å": 1.03, "bonded": "Mo to 4 Mo; N to 1 Mo (×2)"}}, "at_the_top": {"bonds_to_the_slab_Å": {"Mo1–Mo(s)": [2.65, 2.77, 2.96, 2.99], "H5–Mo(s)": [2.09], "N6–Mo(s)": [2.6], "N24–Mo(s)": [2.15], "N33–Mo(s)": [2.18], "H38–Mo(s)": [2.01]}, "own_bonds_Å": {"Mo1–N6": 2.28, "C2–N6": 1.47, "N6–C7": 1.49, "Mo1–N15": 1.98, "C11–N15": 1.44, "Mo1–C16": 2.63, "N15–C16": 1.46, "Mo1–N24": 2.4, "C20–N24": 1.47, "N24–C25": 1.47, "Mo1–N33": 2.28, "C29–N33": 1.48, "N33–C34": 1.48, "N6–H38": 1.35}, "bader_charge_e": -0.81, "bader_charges_e": {"Mo1": 1.07, "C2": 0.28, "N6": -1.01, "C7": 0.28, "C11": 0.34, "N15": -1.03, "C16": 0.3, "C20": 0.28, "N24": -1.08, "C25": 0.3, "C29": 0.3, "N33": -1.07, "C34": 0.3}, "work_function_eV": {"clean": 4.84, "with_it": 3.47}, "d_band_centre_of_the_bonded_atoms_when_clean_eV": -0.2, "largest_move_of_a_slab_atom_Å": 0.24, "wavenumbers_cm-1": "1251i 58 66 71 86 100 113 121 127 136 141 158 169 170 187 197 201 206 222 236 243 260 263 274 284 297 312 321 331 360 381 407 421 447 455 467 495 501 526 577 850 878 889 894 906 968 974 989 1023 1035 1035 1052 1056 1069 1075 1081 1086 1092 1107 1112 1141 1149 1154 1163 1213 1312 1336 1344 1368 1369 1371 1371 1376 1382 1384 1391 1398 1400 1401 1409 1418 1424 1430 1434 1439 1442 1453 1456 1463 1513 2581 2685 2789 2800 2826 2832 2838 2843 2858 2860 2866 2880 2886 2888 2898 2901 2923 2930 2954 2960 2975 3045 3089 3090", "structure_Å": "Mo1 0.00 0.00 2.24; C2 -0.69 -3.31 2.69; H3 -0.30 -3.54 3.70; H4 -1.50 -4.03 2.47; H5 0.19 -3.48 2.02; N6 -1.17 -1.92 2.60; C7 -2.06 -1.74 3.78; H8 -2.21 -0.68 4.00; H9 -3.04 -2.22 3.62; H10 -1.59 -2.20 4.66; C11 1.39 2.72 3.49; H12 2.43 2.62 3.88; H13 1.46 3.20 2.50; H14 0.84 3.39 4.18; N15 0.74 1.44 3.38; C16 0.50 0.84 4.68; H17 -0.21 1.43 5.28; H18 1.44 0.72 5.26; H19 0.07 -0.19 4.58; C20 -3.39 0.80 2.69; H21 -4.17 1.48 2.25; H22 -3.60 -0.23 2.37; H23 -3.57 0.87 3.79; N24 -2.05 1.25 2.31; C25 -1.90 2.57 2.95; H26 -1.92 2.49 4.05; H27 -0.97 3.06 2.64; H28 -2.76 3.23 2.66; C29 3.09 -0.09 2.79; H30 3.04 0.14 3.87; H31 4.09 -0.52 2.60; H32 3.00 0.88 2.26; N33 2.03 -1.03 2.38; C34 2.24 -2.20 3.25; H35 3.31 -2.45 3.28; H36 1.90 -2.00 4.29; H37 1.73 -3.09 2.87; H38 -2.07 -2.05 1.61; Mo(s) 1.79 -1.30 0.23; Mo(s) 0.87 1.22 0.05; Mo(s) -0.97 -1.40 0.06; Mo(s) -1.77 1.18 0.18; Mo(s) 0.01 -3.98 -0.01"}}, "notes": ["Whatever has over nine atoms other than H is in a wider cell than the rest. Each energy is taken against its own cell's clean slab."], "run_times": ["a search for a fragment's poses with the learned potential PET-MAD (137 atoms): 849 s on 16 vCPUs (AMD EPYC).", "a search for a step's saddles with the learned potential PET-MAD (138 atoms): 2,961 s on 16 vCPUs (AMD EPYC).", "rev-vdW-DF2 search for a saddle and its ends in our DFT code, with the learned potential PET-MAD choosing the steps, 2 runs (138 atoms): 1,390 to 2,148 s each on 16 vCPUs (AMD EPYC).", "rev-vdW-DF2 relaxation of a slab in our DFT code (100 atoms): 112 s on 16 vCPUs (AMD EPYC).", "rev-vdW-DF2 single point on a slab in our DFT code, with a search for lower electronic states, 3 runs (100 to 138 atoms): 64 to 610 s each on 16 vCPUs (AMD EPYC).", "r²SCAN+rVV10 single point on a slab in our DFT code, with a search for lower electronic states, 2 runs (100 to 138 atoms): 253 to 333 s each on 16 vCPUs (AMD EPYC).", "optB88-vdW single point on a slab in our DFT code, with a search for lower electronic states, 2 runs (100 to 138 atoms): 78 to 104 s each on 16 vCPUs (AMD EPYC).", "RPBE single point on a slab in our DFT code, with a search for lower electronic states, 2 runs (100 to 138 atoms): 63 to 81 s each on 16 vCPUs (AMD EPYC).", "searches for saddles and their ends with a learned potential, and not DFT (138 atoms): 27 s on one shared H100.", "rev-vdW-DF2 force constants of an adsorbate by finite differences in our DFT code, 7 runs (138 atoms): 973 to 1,296 s each on 16 vCPUs (AMD EPYC)."]}